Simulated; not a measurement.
{"formula": "PdSe2", "space_group": "Pa-3", "property": "relaxed structure and ground state", "method": {"name": "optB86b-vdW", "program": "VASP 6.6.1", "in_general": "The crystal is relaxed with density functional theory in VASP, a plane-wave PAW code, using optB86b-vdW, a nonlocal van der Waals functional, with spin. DFT starts from a learned potential's guess (PET-MAD or PET-OMat) where that lies near the starting structure, and from the starting structure too where the guess goes far. A few collinear magnetic orders are tried wherever a moment survives, and the relaxation keeps the starting symmetry unless such an order lowers it. All this is at 0 K, for perfectly ordered crystals, without zero-point energy, spin–orbit coupling or a Hubbard U. VASP gives the energies, forces and stresses, and our own optimiser moves the atoms and the cell, with the stress corrected for the finite cutoff."}, "values": {"volume_Å3_per_atom": 20.08, "density_g_per_cm3": 7.29, "formation_energy_eV_per_atom": -0.268, "band_gap_eV": 0.0, "magnetic_order": "none"}, "structure": {"cell": {"a": 6.223}, "sites": [["Pd", "4a", 0, 0, 0], ["Se", "8c", 0.3857, 0.3857, 0.3857]], "relaxed_in": "optB86b-vdW", "starting_structure": "a measured one from the Crystallography Open Database", "before_relaxation": {"space_group": "Pbca", "cell": {"a": 5.72, "b": 5.8, "c": 7.67}, "sites": [["Pd", "4a", 0, 0, 0], ["Se", "8c", 0.11, 0.12, 0.41]]}}, "measured": ["The calculation began from the structure of COD 1539273 (Naturwissenschaften 44, 229, 1957)."], "notes_on_the_results": {"notes": ["Relaxed PdSe₂: space group Pa-3, 12 atoms in the primitive cell, 20.08 Å³ per atom, 7.29 g/cm³", "The crystal began in space group Pbca with 12 atoms in the primitive cell, and ended within 0.03 Å of this higher symmetry.", "Neighbours: Pd has 6 Se at 2.60 Å [PdSe₆ octahedron, angles 86 to 94°]. Se has 1 Se at 2.46 Å and 3 Pd at 2.60 Å.", "The strongest bonds, judged by their lengths, began as layers and now form a three-dimensional network. A bond that joins them, Pd–Se, has shortened from 3.28 to 2.60 Å.", "DFT ends in this structure from a learned potential's guess, which lay near the starting structure.", "Formation energy: −0.268 eV per atom, from fcc Pd (space group Fm-3m, ferromagnetic in optB86b-vdW, unlike the real metal) and trigonal Se (space group P3_121).", "Magnetism: no moments. No lower state came from starting with parallel spins.", "Band gap (optB86b-vdW): none, so it is a metal. The density of states at the Fermi level, averaged over about 0.1 eV, is 0.57 per eV per atom."]}, "run_times": {"this_calculation": ["VASP, optB86b-vdW single point, 3 runs (12 atoms, light settings): from 49 s (96 k-points) to 1.7 min (96 k-points, spin-polarised) on 16 vCPUs, summing to 3.4 min.", "The learned potential PET-OMat, finite-difference Hessian to precondition DFT's relaxation, 3 runs (12 atoms): 9 to 10 s each on 4 vCPUs (AMD EPYC), summing to 29 s.", "VASP, optB86b-vdW relaxation, 3 runs (12 atoms): from 3.5 min (96 k-points, 4 steps) to 9.2 min (36 k-points, 16 steps) on 16 vCPUs, summing to 17 min.", "VASP, optB86b-vdW single point with band energies (12 atoms, 200 k-points, bands at 91 k-points): 3.6 min on 16 vCPUs (Intel Xeon).", "Together these used 6.5 vCPU-hours."]}}